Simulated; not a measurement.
{"formula": "Ba8Ru3N8", "space_group": "C2/m", "property": "altermagnetism and spin splitting", "method": {"name": "r²SCAN", "program": "dft", "known_error": "Its classing of a given order agreed with a second analysis for all 137 antiferromagnets in our tests, so it is as sure as the calculated order and structure."}, "notes": ["The remaining notes are on the crystal's structure and ground state.", "r²SCAN can give a metal moments that are too large, or that the real one lacks, and can choose the wrong order."], "caution": "The crystal's structure or ground state is in some doubt; see the notes after the results.", "structure": {"cell": {"a": 20, "b": 5.669, "c": 7.953, "beta": 106.33}, "sites": [["Ba", "4i", 0.1026, 0, 0.4521], ["Ba", "4i", 0.1672, 0, 0.9644], ["Ba", "4i", 0.299, 0, 0.7021], ["Ba", "4i", 0.4746, 0, 0.2356], ["Ru", "2a", 0, 0, 0], ["Ru", "4i", 0.3147, 0, 0.2978], ["N", "4i", 0.0227, 0, 0.7953], ["N", "4i", 0.2273, 0, 0.3338], ["N", "4i", 0.3233, 0, 0.0744], ["N", "4i", 0.3961, 0, 0.4861]], "relaxed_in": "r²SCAN", "starting_structure": "a calculated one from the Alexandria database"}, "values": {"is_altermagnet": false, "largest_spin_moment_within_a_sphere_μB": 0.55}, "ground_state": {"method": "r²SCAN", "program": "dft", "energy_above_hull_meV_per_atom": 30, "magnetic_order": "antiferromagnetic"}, "notes_on_the_results": {"notes": ["In the calculated order, spins are opposed in half of the Ru2–Ru2 pairs at 5.46 Å and in half at 5.50 Å. An element's sites are numbered as they come in the structure. The real crystal's pattern can be another.", "It isn't an altermagnet, since a translation takes one spin's atoms to the other's, which makes the two spins' bands the same at every k-point. None of the orders that were searched is one.", "The remaining notes are on the crystal's structure and ground state.", "The ground state leaves out spin–orbit coupling, which is strong on Ru, and can change or remove the moments, and with them the order and any gap."]}}